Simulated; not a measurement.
{"formula": "Hf3Zr3VBi2", "space_group": "P-62m", "property": "relaxed structure and formation energy", "method": {"name": "r²SCAN", "program": "our DFT code", "known_error": "On magnetic metals in our tests, it missed measured formation enthalpies by 0.08 eV per atom and volumes by 2% on average. Its competing phases and elements may have used any of our builds. Put on one zero, their energies agreed within 0.13 meV per atom in nine of ten, but about one magnetic run in fifty ended in another state."}, "notes": ["A learned potential took the relaxation's first steps, and DFT finished it. No distortion of lower symmetry was looked for, except any that an order of spins or orbitals brings, so the crystal may be unstable against one.", "The values with spin–orbit coupling rest on a further run, with no atom moved and the spins started along c. All the others leave it out. In our tests on six compounds, our DFT code and VASP differed by 0.01 eV per atom on average in the coupling's effect on the formation energy.", "The hull is built from a list of measured and predicted phases of these elements, in the same method. Most of those were relaxed by a learned potential and then loosely by DFT, which in a few left the potential's cell as it was.", "In our tests the cohesive energies of 22 transition metals missed by 0.4 eV per atom on average, and a compound carries its elements' errors in proportion.", "Without spin–orbit coupling, which lowers free atoms of Tl, Pb, Bi and Po, the cohesive energy is too high.", "The states at the Fermi level are averaged over about 0.1 eV.", "r²SCAN can give a metal moments that are too large, or that the real one lacks, and can choose the wrong order."], "caution": "Some of these results are doubtful; see the notes after them.", "structure": {"cell": {"a": 7.899, "c": 3.74}, "sites": [["Hf", "3f", 0.3825, 0, 0], ["Zr", "3g", 0.7567, 0, 0.5], ["V", "1a", 0, 0, 0], ["Bi", "2d", "1/3", "2/3", 0.5]], "relaxed_in": "r²SCAN", "before_relaxation": {"source": "a calculated one from the Open Quantum Materials Database", "space_group": "P-62m", "cell": {"a": 7.937, "c": 3.709}, "sites": [["Hf", "3f", 0.376, 0, 0], ["Zr", "3g", 0.756, 0, 0.5], ["V", "1a", 0, 0, 0], ["Bi", "2d", "1/3", "2/3", 0.5]]}}, "values": {"formation_energy_eV_per_atom": -0.186, "energy_above_hull_meV_per_atom": 78, "cohesive_energy_eV_per_atom": 5.23, "band_gap_eV": 0.0, "states_at_fermi_level_per_eV_per_atom": 0.71, "unenhanced_sommerfeld_coefficient_mJ_per_K2_per_mol_of_atoms": 1.66, "density_g_per_cm3": 10.5, "volume_Å3_per_atom": 22.45, "magnetic_order": "antiferromagnetic", "kind_of_order_is_decided_in_this_method": false, "net_moment_μB_per_formula_unit": 0.0, "formation_energy_with_spin_orbit_eV_per_atom": -0.166, "band_gap_with_spin_orbit_eV": 0.0, "states_at_fermi_level_with_spin_orbit_per_eV_per_atom": 0.71, "dimensions_of_bonding": 3, "is_polar": false, "nearest_neighbours_Å": {"Zr–V": 2.68, "Hf–V": 3.02, "Zr–Bi": 3.05}, "neighbours": {"Hf": "1 V at 3.02 Å, 4 Bi at 3.09 Å, 6 Zr (4 at 3.24 and 2 at 3.50 Å) and 2 Hf at 3.74 Å", "Zr": "2 V at 2.68 Å (88° apart), 2 Bi at 3.05 Å, 6 Hf (4 at 3.24 and 2 at 3.50 Å) and 4 Zr (2 at 3.33 and 2 at 3.74 Å)", "V": "6 Zr at 2.68 Å and 3 Hf at 3.02 Å", "Bi": "3 Zr at 3.05 Å and 6 Hf at 3.09 Å"}, "shortest_distances_of_other_pairs_Å": {"V–V": 3.74, "Bi–Bi": 3.74}, "lowest_mixture_of_other_formulas": [{"formula": "Zr2Bi", "space_group": "I4/mmm", "share_of_atoms": 0.5, "formation_energy_eV_per_atom": -0.416, "structure_is_by_analogy": true}, {"formula": "Hf", "share_of_atoms": 0.222}, {"formula": "Hf4VBi2", "space_group": "I4/mcm", "share_of_atoms": 0.194, "formation_energy_eV_per_atom": -0.267, "structure_is_by_analogy": true}, {"formula": "V", "share_of_atoms": 0.083}], "energy_above_that_mixture_meV_per_atom": 74}, "notes_on_the_results": {"notes": ["The formation energy is relative to hcp Hf, ω-Zr (lower in r²SCAN than its usual form), bcc V and rhombohedral Bi.", "The crystal lies 78 meV per atom above another structure of this formula, one from OQMD in space group P-62m too but with its atoms arranged differently. That structure has a formation energy of −0.263 eV per atom and 22.4 Å³ per atom, and is listed with 9 atoms in its primitive cell. On its own mesh of k-points, that structure's gap is zero in r²SCAN (a full calculation may find another magnetic order, and a gap that differs by about 1 eV).", "The magnetic order is undecided, since the lowest states are too close to rank with confidence.", "In its magnetic order, a distortion strains the crystal by up to 0.9% and shifts atoms by up to 0.07 Å, which is averaged out in the structure that is given."]}, "run_times": {"relaxation_and_ground_state": ["The learned potential PET-OMat, first guess at the structure, which DFT may not use (9 atoms): 9 s on 4 vCPUs (AMD EPYC).", "Our DFT code, r²SCAN single point, 7 runs (9 atoms): from 16 s (275 k-points, light settings) to 1.8 min (576 k-points, spin-polarised, light settings) on 4 vCPUs (Intel Xeon), summing to 7.2 min.", "Our DFT code, r²SCAN single point, 11 runs (spin-polarised): from 27 s (9 atoms, 637 k-points) to 14 min (36 atoms, 256 k-points) on 16 vCPUs (Intel Xeon), summing to 39 min.", "Our DFT code, r²SCAN relaxation, 3 runs (spin-polarised): from 43 s (9 atoms, 250 k-points, 5 steps) to 9.3 min (36 atoms, 63 k-points, 9 steps) on 16 vCPUs (Intel Xeon), summing to 13 min.", "Our DFT code, r²SCAN single point with band energies (18 atoms, 512 k-points, bands at 102 k-points, spin-polarised): 3.8 min on 16 vCPUs (Intel Xeon).", "Our DFT code, r²SCAN single point with density of states (18 atoms, 48 k-points, 384-point k-mesh for the density of states, spin-polarised): 50 s on 16 vCPUs (Intel Xeon).", "Our DFT code, r²SCAN+SOC single point with density of states (18 atoms, 48 k-points, 384-point k-mesh for the density of states): 2.2 min on 16 vCPUs (Intel Xeon).", "Together these used 16 vCPU-hours."]}}